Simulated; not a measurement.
{"formula": "MnUI6", "space_group": "P-31m", "property": "altermagnetism and spin splitting", "method": {"name": "r²SCAN+U+rVV10 (U = 1.7 eV on Mn)", "program": "dft", "known_error": "Its classing of a given order agreed with a second analysis for all 137 antiferromagnets in our tests, so it is as sure as the calculated order and structure."}, "notes": ["These values belong to the calculated collinear order, which may well not be the real one, and another order would have others.", "The values leave out spin–orbit coupling.", "The remaining notes are on the crystal's structure and ground state.", "A partly filled 5f shell has several states in r²SCAN, and a calculation can end in one that is up to 0.1 eV per atom above the lowest, with another gap and another ranking of the magnetic orders. An order of the 5f electrons can distort a crystal far more here than it really does: in our tests it strained a cubic one by 3.5%.", "The moments on uranium are the spins alone, without the orbital moment, which opposes the spin and is usually as large or larger. The real moments on uranium, and their order, may be quite different, or they may vanish.", "r²SCAN puts the filled 5f levels of uranium too high and the empty ones too low, so the real gap may be much wider than r²SCAN's, as it was by 1.5 to 2 eV in our tests of three dioxides.", "With spin–orbit coupling a gap in r²SCAN+U+rVV10 is usually too narrow, so it needn't be nearer the real one than the gap without.", "r²SCAN+U+rVV10 can choose the wrong magnetic order, or give one to a crystal that really has none."], "caution": "The crystal's structure or ground state is in some doubt; see the notes after the results.", "values": {"is_altermagnet": false, "largest_spin_moment_within_a_sphere_μB": 4.6}, "structure": {"cell": {"a": 7.269, "c": 7.154}, "sites": [["Mn", "1a", 0, 0, 0], ["U", "1b", 0, 0, 0.5], ["I", "6k", 0.3254, 0, 0.24]], "relaxed_in": "r²SCAN+U+rVV10 (U = 1.7 eV on Mn)", "starting_structure": "a calculated one from the Alexandria database"}, "ground_state": {"method": "r²SCAN+U+rVV10", "program": "dft", "energy_above_hull_meV_per_atom": 3, "magnetic_order": "antiferromagnetic", "kind_of_order_is_decided_in_this_method": false}, "notes_on_the_results": {"notes": ["In the calculated order, spins are opposed in all of the Mn–U pairs at 3.58 Å. The real crystal's pattern can be another.", "It isn't an altermagnet, since a translation takes one spin's atoms to the other's, which makes the two spins' bands the same at every k-point. None of the orders that were searched is one.", "The remaining notes are on the crystal's structure and ground state.", "The crystal's relaxation began in space group C2/m with 8 atoms in the primitive cell, and ended within 0.03 Å of the higher symmetry of space group P-31m.", "The magnetic order is undecided, since the lowest states are too close to rank with confidence.", "The gap depends on the order: in r²SCAN+U+rVV10 and on the same k-points, another state, with a net moment of 3.0 μB per formula unit, has a gap that is 0.06 eV narrower.", "The ground state's band edges weren't searched for again with spin–orbit coupling, so its gap with that may be too wide."]}}